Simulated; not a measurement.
{"formula": "RbV2O6H", "space_group": "C2/c", "property": "refractive index and optical absorption", "method": {"name": "r²SCAN by independent particles, moved to HSE06's gap, without excitons, local fields, phonons or spin–orbit coupling", "program": "dft", "known_error": "In our tests on 54 crystals with direct gaps over 1.2 eV, it missed the refractive index measured below the gap by 3% on average, while Abbe numbers were about a quarter too high, and absorption near the edge was often only half the measured."}, "notes": ["The onsets share the error of HSE06's gap. In our tests on 35 oxides of early transition metals to which it gave over 4 eV, HSE06's gap was always wider than the measured one, mostly an edge of absorption, by 1.0 eV on average.", "Coordinates of k are in the reciprocal axes of the conventional cell.", "The remaining notes are on the crystal's structure and ground state.", "In a chromate or an alkali metal's vanadate, the gap in r²SCAN can be too wide, as four were by 15 to 23% in our tests."], "caution": "The crystal's structure or ground state is in some doubt; see the notes after the results.", "values": {"refractive_index_at_long_wavelengths": 1.77, "electronic_permittivity": 3.15, "refractive_index_at_589_nm": 1.82, "refractive_index_at_589_nm_by_polarisation": {"along c": 1.77, "perpendicular to the bc plane": 1.84, "along b": 1.85}, "birefringence_at_long_wavelengths": 0.086, "birefringence_at_589_nm": 0.087, "abbe_number": 23, "onset_of_direct_absorption_at_1_per_μm_eV": 4.82, "onset_above_band_gap_eV": 0.05, "onset_of_direct_absorption_at_10_per_μm_eV": 5.04, "direct_absorption_at_589_nm_per_μm": 0, "efficiency_of_an_ideal_solar_cell_0.5_μm_thick_by_direct_absorption_percent": 0.0}, "structure": {"cell": {"a": 9.701, "b": 13.199, "c": 5.843, "beta": 105.68}, "sites": [["Rb", "4e", 0, 0.1596, 0.25], ["V", "8f", 0.2018, 0.4378, 0.1947], ["O", "8f", 0.1164, 0.0608, 0.7217], ["O", "8f", 0.1453, 0.3247, 0.127], ["O", "8f", 0.1452, 0.5204, 0.9454], ["H", "4e", 0, 0.9331, 0.25]], "relaxed_in": "r²SCAN", "starting_structure": "a calculated one from the Alexandria database"}, "ground_state": {"method": "r²SCAN", "program": "dft", "energy_above_hull_meV_per_atom": 81, "magnetic_order": "none"}, "notes_on_the_results": {"notes": ["Every transition is moved up by 1.26 eV, which makes the least direct gap 4.80 eV, as in HSE06. The band gap in HSE06 is 4.77 eV, and without phonons nothing is absorbed between the two.", "The transition across r²SCAN's least direct gap, at the zone-boundary point k = (0, 1, 0), is weak: its Kane energy 2|p|²/m is 0.10 eV, as a mean over polarisations. That is summed over the 2 transitions within about 0.03 eV of the lowest. The first transition at that point whose mean Kane energy is 1 eV or more lies 0.39 eV higher.", "Some polarisation reaches 1 per μm at 4.80 eV, and at 4.91 eV all of them do, a spread of 0.11 eV. The first polarisation lies at 46° from a and the last along b, 90° apart.", "Up to 12 eV, the mean ε₂, smoothed by 0.1 eV, has 6 peaks, of which the lowest in energy and the most prominent are 4.4 at 5.4 eV, 4.6 at 5.8 eV, 4.2 at 8.9 eV and 2.6 at 10.5 eV.", "The remaining notes are on the crystal's structure and ground state.", "The crystal's relaxation moved far from the starting structure.", "Started from a learned potential's guess instead, DFT relaxes the crystal into another form, with space group C2/c and 16.33 Å³ per atom, which is 20 meV per atom lower, and which the energy above the hull doesn't count."]}, "run_times": {"this_property": ["HSE06 single point with band energies (20 atoms, 16 k-points, bands at 3 k-points): 49 s on 16 vCPUs (Intel Xeon).", "r²SCAN single point with independent-particle optics (20 atoms, 54 k-points, 164 bands, k·p interpolation between the k-points): 2.6 min on 4 vCPUs (Intel Xeon).", "r²SCAN single point with independent-particle optics (20 atoms, 54 k-points, 1 k-point for the optics, 59 empty bands): 53 s on 4 vCPUs (Intel Xeon).", "Together these used 27 vCPU-minutes."]}}